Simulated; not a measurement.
{"formula": "Ba2NiPoO6", "space_group": "C2/m", "property": "relaxed structure and formation energy", "method": {"name": "r²SCAN+U (U = 2.4 eV on Ni)", "program": "our DFT code", "known_error": "On oxides and halides with a U in our tests, it missed measured formation enthalpies by 0.03 eV per atom and volumes by 1% on average."}, "notes": ["DFT took every step of the relaxation. No distortion of lower symmetry was looked for, except any that an order of spins or orbitals brings, so the crystal may be unstable against one.", "The values with spin–orbit coupling rest on a further run, with no atom moved and the spins started along c. All the others leave it out. In our tests on six compounds, our DFT code and VASP differed by 0.01 eV per atom on average in the coupling's effect on the formation energy.", "The hull is built from a list of measured and predicted phases of these elements, in the same method. Most of those were relaxed by a learned potential and then loosely by DFT, which in a few left the potential's cell as it was.", "The energies of the metals with a U, and of O₂, F₂ and Cl₂, each have a shift that is fitted to measured formation enthalpies.", "The density takes Po's mass number as 209.", "A label such as Ba1 counts that element's sites, in the structure's order.", "Nearly all the compounds of Po from which the hull is built are copies of like elements' compounds, so a missing competing phase is likelier than usual.", "Polonium has no stable isotope, so this crystal is radioactive.", "Its gap is called direct or indirect in the zone of the magnetic cell, which is twice as large as the crystal's primitive cell and folds its bands.", "In our tests on oxides of divalent Mn or Ni, the gap in r²SCAN with a U was mostly too narrow, by up to 1.8 eV.", "r²SCAN+U can choose the wrong magnetic order, or give one to a crystal that really has none."], "structure": {"cell": {"a": 10.236, "b": 5.9, "c": 10.481, "beta": 110.71}, "sites": [["Ba", "4i", 0.1268, 0, 0.379], ["Ba", "4i", 0.2761, 0, 0.8488], ["Ni", "4i", 0.4149, 0, 0.218], ["Po", "2a", 0, 0, 0], ["Po", "2d", 0, 0.5, 0.5], ["O", "4i", 0.2147, 0, 0.0885], ["O", "4i", 0.3777, 0, 0.6159], ["O", "8j", 0.0103, 0.2416, 0.8631], ["O", "8j", 0.1191, 0.2663, 0.6349]], "relaxed_in": "r²SCAN+U (U = 2.4 eV on Ni)", "before_relaxation": {"source": "a guess, made by putting other elements into another crystal's structure, with its cell estimated from like compounds, by learned potentials and a fit to DFT's volumes", "space_group": "R-3m", "cell": {"a": 5.877, "c": 29.427}, "sites": [["Ba", "6c", 0, 0, 0.1257], ["Ba", "6c", 0, 0, 0.285], ["Ni", "6c", 0, 0, 0.4065], ["Po", "3a", 0, 0, 0], ["Po", "3b", 0, 0, 0.5], ["O", "18h", 0.1522, 0.8478, 0.459], ["O", "18h", 0.1562, 0.8438, 0.0392]]}}, "values": {"formation_energy_eV_per_atom": -1.966, "energy_above_hull_meV_per_atom": 16, "band_gap_eV": 1.3, "gap_is_direct": true, "least_direct_gap_eV": 1.3, "density_g_per_cm3": 7.16, "volume_Å3_per_atom": 14.8, "magnetic_order": "antiferromagnetic", "kind_of_order_is_decided_in_this_method": true, "net_moment_μB_per_formula_unit": 0.0, "formation_energy_with_spin_orbit_eV_per_atom": -1.894, "band_gap_with_spin_orbit_eV": 1.33, "dimensions_of_bonding": 3, "is_polar": false, "nearest_neighbours_Å": {"Ni–O": 2.02, "Po–O": 2.03, "Ba–O": 2.74}, "neighbours": {"Ba1": "11 O at 2.81 to 3.13 Å [1 more O at 3.47 Å]", "Ba2": "12 O at 2.74 to 3.40 Å [BaO₁₂ cuboctahedron]", "Ni": "6 O (3 at 2.02, 2 at 2.19 and 1 at 2.22 Å) [NiO₆ octahedron, angles 78 to 99°]", "Po1 and Po2": "6 O at 2.03 to 2.06 Å [PoO₆ octahedron, angles 85 to 95°]", "O1": "1 Ni at 2.02 Å, 1 Po at 2.06 Å (Ni–O–Po 166°) and 3 Ba (1 at 2.80 and 2 at 3.02 Å)", "O2 and O4": "1 Po at 2.03 to 2.04 Å, 1 Ni at 2.19 to 2.22 Å (Po–O–Ni 81 to 82°) and 4 Ba at 2.74 to 3.13 Å", "O3": "1 Ni at 2.02 Å, 1 Po at 2.05 Å (Ni–O–Po 160°) and 4 Ba at 2.80 to 3.40 Å"}, "shortest_distances_of_other_pairs_Å": {"Ni–Po": 2.77, "Ba–Ni": 3.47, "Ba–Po": 3.57, "Ba–Ba": 3.97}, "lowest_mixture_of_other_formulas": [{"formula": "BaNiO3", "space_group": "P6_3/mmc", "share_of_atoms": 0.5, "formation_energy_eV_per_atom": -1.875, "structure_is_from": "the Materials Project"}, {"formula": "BaPoO3", "space_group": "I4/mcm", "share_of_atoms": 0.5, "formation_energy_eV_per_atom": -2.041, "structure_is_by_analogy": true}], "energy_above_that_mixture_meV_per_atom": -8}, "notes_on_the_results": {"notes": ["The crystal's relaxation began in space group R-3m with 20 atoms in the primitive cell, and didn't keep that symmetry.", "Through its 11 O, Ba1 shares faces with 7 Ba, 2 Ni and 3 Po, edges with 1 Ni and 1 Po, and corners with 8 Ba and 3 Ni. Through its 12 O, Ba2 shares faces with 7 Ba, 4 Ni and 3 Po, and corners with 8 Ba and 3 Po. Through its 6 O, Ni shares faces with 6 Ba and 1 Po, an edge with 1 Ba, and corners with 3 Ba and 3 Po. Through its 6 O, Po1 shares faces with 6 Ba, edges with 2 Ba, and corners with 6 Ni. Through its 6 O, Po2 shares faces with 6 Ba and 2 Ni, and corners with 6 Ba.", "The formation energy is relative to bcc Ba, Ni's fitted energy, simple cubic Po and O₂'s fitted energy.", "The crystal lies 16 meV per atom above another structure of this formula, one built by analogy with a form of Ba₂NiUO₆, in space group Fm-3m. That structure has a formation energy of −1.982 eV per atom and 14.2 Å³ per atom, and is listed with 10 atoms in its primitive cell. On its own mesh of k-points, that structure's gap is 0.1 eV in r²SCAN+U (a full calculation may find another magnetic order, and a gap that differs by about 1 eV).", "Occupations of the d shells' natural orbitals, out of 1 for each spin, with U = 2.4 eV on Ni: Ni, majority 1.00 × 2, 0.99, 0.98 × 2 and minority 1.00, 0.99 × 2, 0.15 × 2."]}, "run_times": {"relaxation_and_ground_state": ["Our DFT code, r²SCAN+U single point, 6 runs: from 19 s (20 atoms, 32 k-points, spin-polarised, light settings) to 67 s (40 atoms, 16 k-points, spin-polarised, light settings) on 4 vCPUs (Intel Xeon), summing to 4.2 min.", "Our DFT code, r²SCAN+U single point, 10 runs (spin-polarised): from 14 s (40 atoms, 16 k-points, light settings) to 2.5 min (40 atoms, 80 k-points) on 16 vCPUs, summing to 7.1 min.", "Our DFT code, r²SCAN+U relaxation, 4 runs: from 86 s (20 atoms, 32 k-points, spin-polarised, 10 steps) to 12 min (40 atoms, 16 k-points, spin-polarised, 18 steps) on 16 vCPUs (Intel Xeon), summing to 17 min.", "Our DFT code, r²SCAN+U relaxation (20 atoms, 32 k-points, 11 steps): 4.9 min on 4 vCPUs (Intel Xeon).", "Our DFT code, r²SCAN+U single point with band energies, 3 runs (40 atoms, spin-polarised): from 43 s (12 k-points, bands at 10 k-points) to 3.3 min (80 k-points, bands at 5 k-points) on 16 vCPUs, summing to 6.0 min.", "Our DFT code, r²SCAN+U+SOC single point with band energies (40 atoms, 12 k-points, bands at 10 k-points): 9.3 min on 16 vCPUs (Intel Xeon).", "Together these used 11 vCPU-hours."]}}